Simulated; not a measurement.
{"formula": "Ho2Te4O11", "space_group": "C2/c", "property": "relaxed structure and formation energy", "method": {"name": "r²SCAN", "program": "our DFT code", "known_error": "On compounds of trivalent lanthanides with 4f in the core in our tests, it missed measured volumes by 1.5% and five formation enthalpies by 0.1 eV per atom on average. Its competing phases and elements may have used one too. Put on one zero, their energies agreed within 0.13 meV per atom in nine of ten, but about one magnetic run in fifty ended in another state."}, "notes": ["A learned potential took the relaxation's first steps, and DFT finished it. No distortion of lower symmetry was looked for, except any that an order of spins or orbitals brings, so the crystal may be unstable against one.", "The values with spin–orbit coupling rest on a further run, with no atom moved. All the others leave it out. In our tests on six compounds, our DFT code and VASP differed by 0.01 eV per atom on average in the coupling's effect on the formation energy.", "The hull is built from a list of measured and predicted phases of these elements, in the same method. Most of those were relaxed by a learned potential and then loosely by DFT, which in a few left the potential's cell as it was.", "A label such as Te1 counts that element's sites, in the structure's order.", "Our list of phases has no other structure of this formula, so none was compared.", "Ho is calculated as trivalent, with its 4f electrons held in the core, so their moment and levels are left out. Its PAW file is pslibrary's, regenerated with an added f projector that was set by agreement with VASP.", "Holding 4f in the core leaves false steps in formation energy from one lanthanide to the next. In our tests against measurement, and relative to La₂O₃, the sesquioxides in plain r²SCAN are bound too weakly by 0.4 eV for each Pr, 0.25 for Nd and 0.1 for Sm, and too strongly by up to 0.1 for Tb to Er and 0.2 for Tm. Gd's and Lu's, with 4f in the valence, are 0.15 and 0.2 too weak on that scale. The steps are smaller in alloys. The energy above the hull mostly cancels these steps. A frozen 4f shell overstates the lanthanides' contraction. In our r²SCAN tests against measured cells, insulators' volumes were typically 2% too large with Pr or Nd and 1 to 2% too small with Dy to Tm, against 0.5% too large with Y, La or Lu.", "The gap in r²SCAN is usually too narrow, but the 4f levels that are left out, above all Pr's and Tb's, can really lie inside a wide gap, and make the real one narrower still.", "Its values with spin–orbit coupling are our DFT code's without it, plus the changes that VASP finds in r²SCAN, since our DFT code can't add it with our PAW files that hold 4f electrons in the core."], "values": {"formation_energy_eV_per_atom": -2.014, "energy_above_hull_meV_per_atom": 0, "band_gap_eV": 3.81, "gap_is_direct": false, "least_direct_gap_eV": 3.92, "density_g_per_cm3": 6.91, "volume_Å3_per_atom": 14.36, "magnetic_order_without_4f_moments": "none", "formation_energy_with_spin_orbit_eV_per_atom": -2.0, "band_gap_with_spin_orbit_eV": 3.78, "least_direct_gap_with_spin_orbit_eV": 3.89, "dimensions_of_bonding": 3, "is_polar": false, "nearest_neighbours_Å": {"Te–O": 1.84, "Ho–O": 2.24}, "neighbours": {"Ho": "8 O at 2.24 to 2.50 Å", "Te1": "4 O (3 at 1.84 to 2.01 and 1 at 2.31 Å)", "Te2": "3 O (1 at 1.87, 1 at 1.88 and 1 at 1.91 Å) [TeO₃ trigonal pyramid]", "O1": "2 Te at 2.01 Å (142° apart)", "O2, O3 and O5": "1 Te at 1.87 to 1.91 Å and 2 Ho at 2.24 to 2.50 Å", "O4": "1 Te at 1.84 Å and 1 Ho at 2.26 Å", "O6": "2 Te at 1.91 and 2.31 Å and 1 Ho at 2.42 Å"}, "shortest_distances_of_other_pairs_Å": {"Ho–Ho": 3.74}, "lowest_mixture_of_other_formulas": [{"formula": "Ho2Te5O13", "space_group": "P-1", "share_of_atoms": 0.84, "formation_energy_eV_per_atom": -1.873, "structure_is_from": "the Materials Project"}, {"formula": "Ho2TeO6", "space_group": "P2_12_12_1", "share_of_atoms": 0.151, "formation_energy_eV_per_atom": -2.826, "structure_is_from": "the Materials Project"}, {"formula": "Te", "share_of_atoms": 0.008}], "energy_above_that_mixture_meV_per_atom": -13}, "measured": ["Measured at an unlisted temperature: a = 12.407 Å, b = 5.112 Å, c = 16.058 Å and β = 106.14° (Weber et al., Zeitschrift für anorganische und allgemeine Chemie 627, 2225, 2001; COD 1532257). The relaxed volume is 0.1% smaller. In the measured cell, the relaxed fractional coordinates put every atom within 0.06 Å of its measured place.", "Measured: volume 14.31 Å³/atom (diffraction)."], "structure": {"cell": {"a": 12.348, "b": 5.107, "c": 16.091, "beta": 105.7}, "sites": [["Ho", "8f", 0.1185, 0.2485, 0.0363], ["Te", "8f", 0.1213, 0.2202, 0.698], ["Te", "8f", 0.1285, 0.219, 0.3747], ["O", "4e", 0, 0.6513, 0.25], ["O", "8f", 0.0236, 0.0806, 0.5949], ["O", "8f", 0.0702, 0.3914, 0.4557], ["O", "8f", 0.1467, 0.4433, 0.1664], ["O", "8f", 0.208, 0.0461, 0.947], ["O", "8f", 0.2464, 0.0629, 0.6257]], "relaxed_in": "r²SCAN", "before_relaxation": {"source": "a measured one from the Crystallography Open Database", "space_group": "C2/c", "cell": {"a": 12.407, "b": 5.112, "c": 16.058, "beta": 106.14}, "sites": [["Ho", "8f", 0.1191, 0.2472, 0.0368], ["Te", "8f", 0.1216, 0.2236, 0.7], ["Te", "8f", 0.1278, 0.2214, 0.3732], ["O", "4e", 0, 0.6456, 0.25], ["O", "8f", 0.0252, 0.0835, 0.5958], ["O", "8f", 0.0701, 0.3902, 0.4545], ["O", "8f", 0.1491, 0.4413, 0.1689], ["O", "8f", 0.2076, 0.0423, 0.9462], ["O", "8f", 0.2495, 0.0602, 0.6284]]}}, "notes_on_the_results": {"notes": ["Through its 8 O, Ho shares edges with 3 Ho and 1 Te, and corners with 7 Te. Through its 4 O, Te1 shares an edge with 1 Ho, and corners with 2 Ho and 2 Te (Te–O–Te 117 to 142°). Through its 3 O, Te2 shares corners with 5 Ho and 1 Te (Te–O–Te 117°).", "The formation energy is relative to hcp Ho (taken without spin, though weak 5d moments would lower that metal by about 20 meV per atom in r²SCAN with 4f frozen), trigonal Te and O₂ molecules.", "The relaxed crystal is itself among the listed phases, one from the Materials Project, and the Materials Project or the COD lists a sample in its space group.", "No moments survive from a start with parallel spins.", "The band gap is indirect, from Γ to a point near k = (1, 0.4, 0). The least direct gap lies at a point near k = (1, 0.4, 0). Here k is in the reciprocal axes of the conventional cell.", "In VASP's r²SCAN, the gap with spin–orbit coupling is 3.76 eV, against 3.79 eV without it."]}, "run_times": {"relaxation_and_ground_state": ["The learned potential PET-OMat, first guess at the structure, which DFT may not use (34 atoms): 8 s on 4 vCPUs (Intel Xeon).", "Our DFT code, r²SCAN single point, 2 runs (34 atoms): 14 s (25 k-points, spin-polarised) and 22 s (108 k-points) on 16 vCPUs (AMD EPYC).", "Our DFT code, r²SCAN relaxation (34 atoms, 25 k-points, 9 steps): 21 s on 16 vCPUs (AMD EPYC).", "Our DFT code, r²SCAN single point with band energies, 2 runs (34 atoms, 25 k-points): 19 s (bands at 23 k-points) and 23 s (bands at 48 k-points) on 16 vCPUs (AMD EPYC)."]}}